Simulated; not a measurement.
{"material": "amorphous Si₅₄Ca₄₆ oxide", "family": "silicate glasses and oxynitrides", "design": {"base": "Si", "second": "Ca", "second_percent": 46, "third": null, "third_percent": 0, "fourth": null, "fourth_percent": 0, "nitrogen": 0}, "nominal_atomic_percent": {"Ca": 18.11, "O": 60.63, "Si": 21.26}, "method": "One cell of this glass, which learned potentials quenched from the melt and DFT then relaxed. One cell's values scatter about the glass's. Springs kept the hot anions from pairing. So fast a quench leaves more disorder than a real glass has, and the composition may really crystallise or unmix. VASP then calculated the cells in r²SCAN+rVV10 at one k-point, without spin. A cell counts as relaxed if no force is over 0.15 eV/Å. A learned potential proposes how the ions follow a strain or a field, and directions in which it slides are pinned. That can leave one cell's modulus a fifth too high. The moduli are Voigt's averages, an upper bound. Neighbours are counted within 1.32 times the cation's usual distance to its three nearest anions, and their means are over the cations. The mean bond length averages each kind of bond's median. The formation energy is from the elements' crystals and molecules, whose runs had their own cutoff and k-meshes, with no correction. The electrons' responses are plain r²SCAN's. The spectrum is of independent electrons on a finer mesh, with the empty bands raised by HSE06's shift. Tauc's line is fitted where α is 30,000 to 200,000 per cm, and no gap is given where it ends well below the cells' lowest transitions. The index is at 633 nm, from ε∞ in a finite field, with that spectrum's dispersion.", "check_against_measurements": {"summary": "Against measurements on dense films and bulk glasses of oxides and oxynitrides, this method's mean error, and its root-mean-square error in a change, were: density 1% low and 5% (45 cases); Young's modulus 18% low and 21% (29 cases); index 1% high and 3% (34 cases); dielectric constant κ 3% low and 37% (76 cases); Tauc gap 13% low and 23% (31 cases, and 1 with no value). Over amorphous materials of all sorts, they were 1% high and 2% for 50 bond lengths, and 1% high and 13% for 53 coordination numbers. No formation energy or thermal conductivity was compared.", "properties": {"density": {"bar": "met", "least_change_taken_as_resolved": "12%"}, "Young's modulus": {"bar": "missed, with an error in a change of 21% (23% among films), against a bar of 11% and 64% for predicting no change", "least_change_taken_as_resolved": "26%"}, "refractive index": {"bar": "missed, with an error in a change of 4.1% among films, against a bar of 3.5% and 19% for predicting no change", "least_change_taken_as_resolved": "7%"}, "dielectric constant κ": {"bar": "missed, with an error in a change of 37% (45% among films), against a bar of 15% and 90% for predicting no change", "least_change_taken_as_resolved": "57%"}, "Tauc gap": {"bar": "missed, with an error in a change of 23%, against a bar of 9% and 39% for predicting no change", "least_change_taken_as_resolved": "26%"}, "mean bond length": {"bar": "missed, with an error in a change of 2.7% among films, against a bar of 2% and 22% for predicting no change", "least_change_taken_as_resolved": "4%"}, "mean coordination number": {"bar": "missed, with an error in a change of 13% (15% among films), against a bar of 10% and 69% for predicting no change", "least_change_taken_as_resolved": "17%"}}}, "atoms_in_the_cell": {"Ca": 18, "O": 60, "Si": 21}, "density_g_per_cm3": 2.723, "youngs_modulus_gpa": 54.949, "mean_coordination": 4.949, "mean_bond_length_angstrom": 2.057, "formation_energy_ev_per_atom": -3.191, "static_dielectric_constant": 7.811, "refractive_index": 1.611, "tauc_gap_ev": 6.451, "bulk_modulus_gpa": 45.984, "shear_modulus_gpa": 21.121, "electronic_dielectric_constant": 2.557, "hse06_gap_between_levels_at_gamma_ev": 5.639, "failures": [], "structure_from_the_learned_potential": {"cubic_cell_side_angstrom": 11.24, "positions_angstrom": {"Ca": [[4.376, 9.697, 8.575], [9.419, 0.724, 5.024], [9.937, 4.233, 3.468], [5.536, 8.856, 2.114], [5.603, 0.193, 11.055], [1.356, 4.232, 6.712], [6.917, 2.903, 6.582], [10.266, 6.775, 6.671], [9.688, 4.636, 9.401], [11.239, 0.985, 1.319], [10.58, 8.429, 3.715], [4.617, 5.485, 5.419], [6.9, 6.225, 7.745], [10.605, 1.194, 8.644], [7.421, 5.732, 1.096], [0.169, 6.872, 0.588], [3.507, 6.949, 0.399], [3.719, 3.324, 1.279]], "O": [[10.696, 2.72, 10.398], [1.709, 4.083, 3.935], [1.247, 2.879, 1.186], [3.205, 8.58, 1.874], [3.767, 0.482, 9.485], [1.818, 7.196, 10.188], [0.475, 8.774, 1.68], [0.539, 5.716, 8.246], [1.64, 1.054, 7.993], [8.841, 3.804, 1.427], [8.094, 0.783, 7.035], [3.102, 5.124, 9.173], [2.072, 10.985, 1.75], [2.136, 2.549, 10.104], [7.554, 8.347, 10.33], [11.127, 0.187, 6.34], [10.63, 3.104, 7.539], [9.162, 10.38, 3.333], [5.036, 9.278, 10.84], [8.941, 2.867, 5.311], [7.473, 4.532, 10.062], [9.021, 7.107, 4.701], [6.997, 7.402, 2.921], [6.256, 10.793, 8.71], [5.567, 4.393, 2.183], [3.307, 8.522, 5.422], [7.192, 2.476, 2.972], [11.2, 1.999, 3.533], [9.372, 6.537, 11.017], [2.561, 10.934, 5.976], [8.901, 6.939, 8.471], [2.514, 6.543, 3.951], [8.481, 4.541, 7.236], [5.675, 3.615, 4.809], [4.367, 1.072, 1.474], [1.616, 2.13, 5.592], [3.899, 10.666, 3.682], [5.711, 6.915, 0.248], [0.683, 7.745, 5.552], [7.653, 5.033, 3.68], [2.714, 1.787, 3.285], [8.727, 0.001, 9.534], [2.71, 6.107, 6.433], [0.197, 5.915, 2.696], [0.897, 4.86, 10.617], [9.216, 10.013, 0.725], [2.632, 5.33, 1.673], [6.498, 6.631, 5.504], [10.037, 8.861, 9.813], [8.876, 1.112, 1.604], [3.515, 2.797, 7.996], [1.562, 9.621, 3.806], [10.673, 4.797, 5.619], [6.853, 10.598, 1.733], [6.89, 2.31, 0.282], [5.031, 3.505, 10.056], [7.031, 2.066, 8.964], [5.459, 7.657, 8.84], [11.104, 11.183, 10.521], [5.303, 4.601, 7.587]], "Si": [[1.411, 2.473, 3.976], [2.833, 1.632, 8.965], [2.186, 7.232, 5.422], [4.266, 4.089, 8.687], [1.857, 9.38, 2.155], [8.423, 10.753, 1.948], [3.338, 0.501, 2.511], [9.675, 3.786, 6.421], [0.87, 3.235, 10.92], [6.676, 3.177, 10.131], [7.98, 2.478, 1.539], [5.953, 8.028, 10.328], [7.531, 6.658, 4.251], [2.856, 9.927, 4.743], [7.511, 0.477, 8.489], [8.952, 7.641, 9.904], [6.44, 3.872, 3.426], [1.363, 0.721, 6.413], [9.78, 10.32, 10.483], [1.61, 5.813, 9.427], [1.724, 5.473, 2.985]]}}, "structure_relaxed_by_dft": {"cubic_cell_side_angstrom": 11.147, "positions_angstrom": {"Ca": [[4.202, 9.697, 8.498], [9.426, 0.696, 5.017], [10.057, 4.033, 3.221], [5.539, 8.666, 2.039], [5.622, 0.162, 10.961], [1.293, 4.163, 6.649], [6.86, 2.842, 6.492], [10.179, 6.736, 6.582], [9.544, 4.661, 9.207], [0.062, 0.753, 1.456], [10.512, 8.414, 3.731], [4.527, 5.344, 5.269], [6.763, 6.226, 7.54], [10.392, 1.194, 8.502], [7.401, 5.692, 1.011], [0.051, 6.981, 0.586], [3.433, 6.785, 0.365], [3.946, 3.282, 1.187]], "O": [[10.528, 2.818, 10.064], [1.596, 3.994, 3.947], [0.608, 2.936, 1.341], [3.199, 8.394, 1.926], [3.763, 0.601, 9.518], [1.687, 7.231, 10.148], [0.483, 8.851, 1.711], [0.499, 5.642, 8.205], [1.581, 1.041, 8.086], [8.789, 3.774, 1.291], [8.159, 0.769, 7.036], [3.098, 5.243, 9.279], [2.24, 10.877, 1.743], [2.044, 2.488, 10.374], [7.415, 8.354, 10.162], [11.112, 0.095, 6.347], [10.513, 3.037, 7.295], [9.139, 10.319, 3.314], [4.916, 9.213, 10.727], [8.815, 2.816, 5.143], [7.371, 4.527, 9.9], [8.924, 7.182, 4.733], [7.109, 7.318, 2.761], [6.144, 10.685, 8.52], [5.669, 4.393, 2.126], [3.352, 8.393, 5.402], [7.219, 2.421, 2.888], [0.032, 1.748, 3.66], [9.232, 6.537, 10.847], [2.646, 10.764, 6.117], [8.745, 6.931, 8.307], [2.558, 6.397, 3.953], [8.369, 4.523, 7.065], [5.702, 3.557, 4.716], [4.509, 1.078, 1.529], [1.756, 2.035, 5.623], [3.966, 10.618, 3.768], [5.634, 6.853, 0.193], [0.724, 7.683, 5.502], [7.751, 4.981, 3.632], [2.758, 1.824, 3.211], [8.527, 0.028, 9.577], [2.696, 5.996, 6.435], [0.266, 5.91, 2.616], [0.848, 4.883, 10.638], [9.156, 9.816, 0.743], [2.719, 5.104, 1.711], [6.367, 6.552, 5.293], [9.918, 8.844, 9.651], [8.84, 1.051, 1.485], [3.222, 2.927, 8.104], [1.625, 9.608, 3.838], [10.553, 4.796, 5.445], [6.801, 10.458, 1.733], [6.829, 2.282, 0.219], [4.948, 3.515, 10.004], [6.881, 2.049, 8.823], [5.314, 7.616, 8.692], [10.967, 0.011, 10.454], [5.188, 4.541, 7.512]], "Si": [[1.456, 2.362, 4.02], [2.705, 1.692, 9.103], [2.211, 7.127, 5.408], [4.156, 4.155, 8.669], [1.924, 9.306, 2.194], [8.368, 10.627, 1.932], [3.461, 0.511, 2.549], [9.552, 3.773, 6.216], [0.644, 3.257, 10.931], [6.588, 3.167, 9.993], [7.961, 2.431, 1.435], [5.826, 7.975, 10.174], [7.529, 6.602, 4.154], [2.921, 9.836, 4.801], [7.413, 0.46, 8.415], [8.809, 7.64, 9.736], [6.534, 3.838, 3.373], [1.425, 0.664, 6.495], [9.666, 10.26, 10.415], [1.529, 5.815, 9.42], [1.747, 5.361, 2.96]]}}, "run_times": ["melt and quench on the learned potential PET-MAD-S 1.6 (with VASP's single points, to correct its pressure), 6 runs (99 atoms): 5,207 to 6,918 s each on 4 vCPUs (AMD EPYC).", "r²SCAN+rVV10 relaxation in VASP, 6 runs (99 atoms): 502 to 2,228 s each on 16 vCPUs (AMD EPYC).", "r²SCAN response to a field in VASP, 4 runs (99 atoms): 936 to 1,716 s each on 16 vCPUs (AMD EPYC, Intel Xeon).", "r²SCAN+rVV10 force constants in VASP, 4 runs (99 atoms): 556 to 968 s each on 16 vCPUs (AMD EPYC, Intel Xeon).", "r²SCAN+rVV10 elastic constants in VASP, 6 runs (99 atoms): 970 to 2,427 s each on 16 vCPUs (AMD EPYC).", "HSE06 levels in VASP, 4 runs (99 atoms): 161 to 261 s each on 16 vCPUs (AMD EPYC, Intel Xeon).", "r²SCAN optical spectrum in VASP, 4 runs (99 atoms): 667 to 1,109 s each on 16 vCPUs (AMD EPYC)."]}